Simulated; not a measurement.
{"formula": "NiAu6Zn", "space_group": "P4/mmm", "property": "Bader charges", "method": {"name": "r²SCAN, with Bader's analysis of the density", "program": "our DFT code", "known_error": "In our tests on over 100 crystals, our DFT code's and VASP's mean charges of an element differed by 0.01 e in the median, and by about 0.3 e at most, in perchlorates, where our DFT code's match a calculation with all the electrons."}, "notes": ["A Bader charge is not an oxidation state: in a salt it's usually smaller, and in an alloy it also counts how the atoms share the space.", "Our own script averages the atoms' charges, and gives any maximum of the density on a bond between two like atoms of a non-metal or metalloid to those atoms.", "Electrons between the atoms, as in an electride, count as an atom's unless the density has a maximum there.", "The values leave out spin–orbit coupling.", "The remaining notes are on the crystal's structure and ground state.", "r²SCAN can give a metal moments that are too large, or that the real one lacks, and can choose the wrong order."], "caution": "The crystal's structure or ground state is in some doubt; see the notes after the results.", "structure": {"cell": {"a": 5.696, "c": 3.999}, "sites": [["Ni", "1a", 0, 0, 0], ["Au", "2f", 0, 0.5, 0], ["Au", "4k", 0.2478, 0.2478, 0.5], ["Zn", "1c", 0.5, 0.5, 0]], "relaxed_in": "r²SCAN", "starting_structure": "a calculated one from the Alexandria database"}, "values": {"mean_charges_e": {"Ni": 0.35, "Au": -0.18, "Zn": 0.72}, "mean_basin_volumes_Å3": {"Ni": 11.7, "Au": 17.8, "Zn": 11.3}}, "ground_state": {"method": "r²SCAN", "program": "our DFT code", "energy_above_hull_meV_per_atom": 64, "magnetic_order": "ferromagnetic", "kind_of_order_is_decided_in_this_method": false}, "notes_on_the_results": {"notes": ["The remaining notes are on the crystal's structure and ground state.", "The magnetic order is undecided, since the lowest states are too close to rank with confidence."]}, "run_times": {"this_property": ["Our DFT code, r²SCAN single point with Bader charges (8 atoms, 1,024 k-points, spin-polarised): 44 s on 16 vCPUs (AMD EPYC)."]}}